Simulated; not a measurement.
{"formula": "Co5Ni4Rh", "space_group": "P1", "property": "orbital make-up of the electronic states", "method": {"name": "r²SCAN, with Löwdin's projections of the states", "program": "our DFT code", "known_error": "In our tests on 61 crystals, our DFT code and VASP agreed within 0.05 eV on a centre and 1 point on a share nine times in ten, but another choice of orbitals often changes a share by 10 to 60% of itself, and typically moves a centre by 0.1 eV, or by 0.3 for an early metal's d and 0.7 for a metal's p."}, "notes": ["Our DFT code projects the states on free atoms' orbitals, made orthogonal by Löwdin's method, and our own script averages over energy, so counts and shares are approximate.", "A shell's centre is the mean energy of the middle 80% of its filled states, over all its element's atoms, and its marks are the means around their 10% and 90% points. Its count includes its share of the bonds, so a formally empty shell has one too.", "Energies are from the Fermi level, and states are counted down to −12 eV. A shell may have gaps between its marks, so its centre is a mean and needn't be a level. Weight in a distant band can pull a mark far out, and the centre too.", "Densities of states are of both spins, and are converged to about 5%, except beside narrow peaks and in dips. Those at the Fermi level are averaged over about 0.1 eV, so beside a steep edge they take in its tail.", "The rest of the states lies in shells that aren't named, such as most elements' outer s, or in no orbital, as between the atoms. Most metals' empty p shells aren't projected on, so their neighbours' counts and shares take in part of that weight.", "The remaining notes are on the crystal's structure and ground state.", "r²SCAN puts the magnetic metals Cr, Fe and Co too low in energy beside many of their compounds, so one that has been made can seem unstable, most of all where that element is among its competing phases.", "r²SCAN can give a metal moments that are too large, or that the real one lacks, and can choose the wrong order."], "caution": "The crystal's structure or ground state is in some doubt; see the notes after the results.", "values": {"filled_shells": {"Co 3d": {"electrons_per_atom": 7.7, "centre_eV": -2.92, "lower_mark_eV": -5.0, "upper_mark_eV": -0.8}, "Ni 3d": {"electrons_per_atom": 8.8, "centre_eV": -2.34, "lower_mark_eV": -4.4, "upper_mark_eV": -0.8}, "Rh 4d": {"electrons_per_atom": 8.4, "centre_eV": -3.34, "lower_mark_eV": -5.5, "upper_mark_eV": -0.9}}, "states_at_the_fermi_level_per_eV_per_atom": 0.93, "mean_states_per_eV_per_atom_in_ranges_from_the_fermi_level": {"−1.5 to 0 eV": 1.38, "−0.3 to 0 eV": 0.98, "0 to 0.3 eV": 0.93, "0 to 1.5 eV": 0.99}, "shares_at_the_fermi_level_percent": {"Co 3d": 49, "Ni 3d": 35, "Rh 4d": 6, "the rest": 10}, "states_at_the_fermi_level_per_eV_per_atom_of_its_element": {"Co 3d": 0.9, "Ni 3d": 0.81, "Rh 4d": 0.59}}, "structure": {"cell": {"a": 4.318, "b": 4.998, "c": 5.608, "alpha": 77.06, "beta": 74.88, "gamma": 73.16}, "sites": [["Co", "1a", 0, 0, 0], ["Co", "1a", 0.0141, 0.4858, 0.9978], ["Co", "1a", 0.2096, 0.29, 0.6105], ["Co", "1a", 0.413, 0.0936, 0.2024], ["Co", "1a", 0.6118, 0.3932, 0.7962], ["Ni", "1a", 0.2114, 0.7957, 0.611], ["Ni", "1a", 0.6105, 0.899, 0.8012], ["Ni", "1a", 0.8081, 0.6964, 0.4095], ["Ni", "1a", 0.8179, 0.1886, 0.4048], ["Rh", "1a", 0.4101, 0.5941, 0.2033]], "relaxed_in": "r²SCAN", "starting_structure": "a calculated one from the Alexandria database"}, "ground_state": {"method": "r²SCAN", "program": "our DFT code", "energy_above_hull_meV_per_atom": 41, "magnetic_order": "ferromagnetic"}, "notes_on_the_results": {"notes": ["Within 1.5 eV of the Fermi level the density of states, per eV and atom and averaged over about 0.1 eV, is highest (2.48) at the lower end of that range. Within 1.5 eV of the Fermi level it is lowest (0.38) at the upper end of that range.", "The remaining notes are on the crystal's structure and ground state.", "The ground state leaves out spin–orbit coupling, which is strong on Rh, and can change or remove the moments, and with them the order and any gap."]}, "run_times": {"this_property": ["Our DFT code, r²SCAN single point with density of states (10 atoms, 504 k-points, 2,688-point k-mesh for the density of states, spin-polarised): 7.4 min on 16 vCPUs (AMD EPYC)."]}}